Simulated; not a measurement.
{"formula": "MoCo2Pt", "space_group": "I-4m2", "property": "magnetic ground state among collinear orders", "method": {"name": "r²SCAN", "program": "dft", "known_error": "On metals of V to Ni other than oxides and halides in our tests, it told rightly whether a magnet has a net moment or is an antiferromagnet in 82 of 96, made strong magnets' net moments 14% too large on average, and gave moments to 13 of 22 that have no magnetic order. Its competing phases and elements may have used any of our builds. Put on one zero, their energies agreed within 0.13 meV per atom in nine of ten, but about one magnetic run in fifty ended in another state."}, "notes": ["The moments are spins alone, and a site's is that within a sphere whose radius is about 0.4 of its atom's shortest bond.", "A label such as Co1 counts that element's sites, in the structure's order.", "The values with spin–orbit coupling rest on a further run, with no atom moved and the spins started along c. All the others leave it out.", "The polarisation is averaged over about 0.1 eV.", "Moments that are too large can reverse the polarisation's sign, as they do in iron.", "r²SCAN puts the magnetic metals Cr, Fe and Co too low in energy beside many of their compounds, so one that has been made can seem unstable, most of all where that element is among its competing phases.", "In our tests r²SCAN made most magnetic metals' net moments too large, a few by over half. A weak moment can be several times too large, and even a large one may not be real."], "caution": "Some of these results are doubtful; see the notes after them.", "values": {"magnetic_order": "ferromagnetic", "kind_of_order_is_decided_in_this_method": true, "net_moment_μB_per_formula_unit": 2.77, "magnetisation_T": 0.62, "site_moments_μB": {"Mo": -0.09, "Co1": 1.72, "Co2": 1.41}, "spin_polarisation_at_fermi_level_percent": 24, "with_spin_orbit": {"sizes_of_spin_moments_μB": {"Co": {"from": 1.4, "to": 1.72}}, "net_spin_moment_μB_per_formula_unit": 2.77}, "without_it_on_the_same_k_points": {"sizes_of_spin_moments_μB": {"Co": {"from": 1.41, "to": 1.73}}, "net_spin_moment_μB_per_formula_unit": 2.77}, "list_of_orders": [{"order": "parallel spins", "energy_meV_per_magnetic_atom": 0}, {"order": "spins opposed in 1/4 of the Co1–Co2 pairs at 2.65 Å, half of the Co2–Co2 pairs at 3.71 Å and 1/4 of the Co1–Co2 pairs at 5.98 Å", "energy_meV_per_magnetic_atom": 18.8}, {"order": "spins opposed in 1/4 of the Co1–Co2 pairs at 2.65 Å, half of the Co2–Co2 pairs at 3.71 Å and 3/4 of the Co1–Co2 pairs at 5.98 Å", "energy_meV_per_magnetic_atom": 25}]}, "structure": {"cell": {"a": 3.713, "c": 7.574}, "sites": [["Mo", "2a", 0, 0, 0], ["Co", "2b", 0, 0, 0.5], ["Co", "2c", 0, 0.5, 0.25], ["Pt", "2d", 0, 0.5, 0.75]], "relaxed_in": "r²SCAN", "starting_structure": "a calculated one from the Alexandria database"}, "ground_state": {"method": "r²SCAN", "program": "dft", "energy_above_hull_meV_per_atom": 116}, "notes_on_the_results": {"notes": ["By their coarse meshes of k-points, the list's energies can be several meV off.", "This is the lowest state found from 11 collinear starts. The list's distances and energies, per Co, are from rougher runs with fewer k-points, on the structure relaxed from parallel spins. With the two compared states relaxed and with the full k-points, the best other state of short period (spins opposed in 1/4 of the Co1–Co2 pairs at 2.65 Å, half of Co2–Co2 at 3.71 Å and 3/4 of Co1–Co2 at 5.98 Å) lies 19.5 meV per Co higher. An order that turns over less often, as with two layers up and two down, or unevenly, as with one spin in four, lies closer to parallel spins, at +14.3 meV per Co with the full k-points, but isn't counted as the best other state. The list leaves out further states, from +72 up."]}}